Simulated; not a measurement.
{"formula": "C14H12ClN5", "space_group": "P-1", "property": "band gap", "method": {"name": "HSE06, without phonons or spin–orbit coupling, but for the values that name the coupling", "program": "dft", "known_error": "In our tests on crystals of molecules or rare-gas atoms, HSE06's gap was 2 to 4.6 eV narrower than our G₀W₀'s and 3.8 narrower than one measured band gap, though 0.3 above one edge of absorption."}, "notes": ["HSE06's band edges were sought on its k-mesh, at points where the ground state's bands lie at or near their edges, and where its own levels pointed to a narrower gap. So a place that symmetry doesn't fix is usually taken from those bands, and is only rough.", "Coordinates of k are in the reciprocal axes of the conventional cell."], "values": {"band_gap_eV": 4.19, "gap_type": "indirect", "valence_top_at": "zone-boundary point k = (0.5, 0, 0)", "conduction_bottom_at": "near k = (0.2, 0.34, −0.08)", "least_direct_gap_eV": 4.24, "least_direct_gap_at": "near k = (0.34, 0.19, 0.01)", "band_gap_with_spin_orbit_eV": 4.19}, "structure": {"cell": {"a": 8.3, "b": 8.387, "c": 10.065, "alpha": 93.96, "beta": 112.34, "gamma": 94.07}, "sites": [["C", "2i", 0.0037, 0.248, 0.441], ["C", "2i", 0.0549, 0.3709, 0.3753], ["C", "2i", 0.1202, 0.2108, 0.5734], ["C", "2i", 0.2186, 0.4578, 0.4407], ["C", "2i", 0.2592, 0.0376, 0.8742], ["C", "2i", 0.2714, 0.0837, 0.2796], ["C", "2i", 0.2867, 0.2944, 0.641], ["C", "2i", 0.2964, 0.8093, 0.1902], ["C", "2i", 0.3335, 0.4186, 0.5732], ["C", "2i", 0.3265, 0.5391, 0.1151], ["C", "2i", 0.385, 0.0874, 0.8217], ["C", "2i", 0.4067, 0.2603, 0.7923], ["C", "2i", 0.3999, 0.6953, 0.1701], ["C", "2i", 0.4903, 0.9787, 0.7973], ["H", "2i", 0.0453, 0.8635, 0.1358], ["H", "2i", 0.079, 0.1156, 0.6247], ["H", "2i", 0.071, 0.6645, 0.1339], ["H", "2i", 0.1256, 0.8172, 0.6097], ["H", "2i", 0.177, 0.1333, 0.1876], ["H", "2i", 0.2023, 0.0238, 0.3379], ["H", "2i", 0.2552, 0.5555, 0.3892], ["H", "2i", 0.3645, 0.1798, 0.3523], ["H", "2i", 0.3682, 0.3342, 0.8674], ["H", "2i", 0.3651, 0.78, 0.8295], ["H", "2i", 0.4608, 0.4877, 0.6241], ["H", "2i", 0.4294, 0.244, 0.1616], ["N", "2i", 0.1278, 0.7776, 0.1728], ["N", "2i", 0.1521, -0.0006, 0.9177], ["N", "2i", 0.2695, 0.4059, 0.0705], ["N", "2i", 0.3684, 0.9673, 0.2343], ["N", "2i", 0.4638, 0.8181, 0.7999], ["Cl", "2i", 0.0879, 0.5819, 0.7912]], "relaxed_in": "r²SCAN+rVV10", "starting_structure": "a measured one from the Crystallography Open Database"}, "ground_state": {"method": "r²SCAN+rVV10", "program": "dft", "energy_above_hull_meV_per_atom": 264, "band_gap_eV": 3.4, "magnetic_order": "none"}, "notes_on_the_results": {"notes": ["Spin–orbit coupling doesn't change the gap in r²SCAN on this structure, and so is taken not to change HSE06's."]}, "run_times": {"this_property": ["HSE06 single point with band energies (64 atoms, 12 k-points, bands at 8 k-points): 27 s on 32 vCPUs (AMD EPYC).", "r²SCAN single point, 2 runs (64 atoms): 8 s (18 k-points) and 16 s (75 k-points) on 16 vCPUs (AMD EPYC).", "r²SCAN single point with band energies, 3 runs (64 atoms, 18 k-points): from 12 s (bands at 15 k-points) to 54 s (bands at 70 k-points) on 16 vCPUs, summing to 86 s.", "r²SCAN+SOC single point with band energies (64 atoms, 18 k-points, with a search for the band edges over many further k-points): 48 s on 16 vCPUs (AMD EPYC).", "Together these used 57 vCPU-minutes.", "Of these, the runs added for a study of the band edges with spin–orbit coupling (methods run: r²SCAN, r²SCAN+SOC) used 42 vCPU-minutes.", "A calculation may also rest on runs that weren't added for it."]}}